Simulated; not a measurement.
{"formula": "Rb2Cd3Br8", "space_group": "C2/m", "property": "relaxed structure and formation energy", "method": {"name": "r²SCAN+rVV10", "program": "dft"}, "notes": ["A learned potential took the relaxation's first steps, and DFT finished it. No distortion of lower symmetry was looked for, except any that an order of spins or orbitals brings, so the crystal may be unstable against one.", "The hull is built from a list of measured and predicted phases of these elements, in the same method. Most of those were relaxed by a learned potential and then loosely by DFT, which in a few left the potential's cell as it was.", "A label such as Cd1 counts that element's sites, in the structure's order.", "The formation energy is relative to bcc Rb, hcp Cd and solid Br₂.", "Our list of phases has no other structure of this formula, so none was compared.", "The gap of a halide in r²SCAN+rVV10 is typically 25 to 35% too narrow, by our tests."], "structure": {"cell": {"a": 16.32, "b": 8.133, "c": 7.115, "beta": 107.29}, "sites": [["Rb", "4i", 0.2604, 0, 0.8304], ["Cd", "2a", 0, 0, 0], ["Cd", "4h", 0, 0.2592, 0.5], ["Br", "4i", 0.0997, 0, 0.4004], ["Br", "4i", 0.3903, 0, 0.5471], ["Br", "8j", 0.0963, 0.2378, 0.8916]], "relaxed_in": "r²SCAN+rVV10", "before_relaxation": {"source": "a calculated one from the Alexandria database", "space_group": "C2/m", "cell": {"a": 16.536, "b": 8.342, "c": 7.33, "beta": 107.49}, "sites": [["Rb", "4i", 0.2646, 0, 0.8269], ["Cd", "2a", 0, 0, 0], ["Cd", "4h", 0, 0.2572, 0.5], ["Br", "4i", 0.0986, 0, 0.4007], ["Br", "4i", 0.3899, 0, 0.5339], ["Br", "8j", 0.0965, 0.2318, 0.8886]]}}, "values": {"formation_energy_eV_per_atom": -1.324, "energy_above_hull_meV_per_atom": 44, "cohesive_energy_eV_per_atom": 2.67, "band_gap_eV": 3.48, "gap_is_direct": false, "least_direct_gap_eV": 3.53, "density_g_per_cm3": 4.23, "volume_Å3_per_atom": 34.68, "magnetic_order": "none", "dimensions_of_bonding": 3, "is_polar": false, "nearest_neighbours_Å": {"Cd–Br": 2.74, "Rb–Br": 3.33}, "neighbours": {"Rb": "6 Br at 3.33 to 3.43 Å [RbBr₆ trigonal prism]", "Cd1": "6 Br (4 at 2.74 and 2 at 2.83 Å) [CdBr₆ octahedron, angles 86 to 94°]", "Cd2": "6 Br (2 at 2.74, 2 at 2.77 and 2 at 2.88 Å) [CdBr₆ octahedron, angles 84 to 97°]", "Br1": "3 Cd (1 at 2.83 and 2 at 2.88 Å) and 1 Rb at 3.39 Å", "Br2": "2 Cd at 2.74 Å (91° apart) and 1 Rb at 3.33 Å", "Br3": "2 Cd at 2.74 and 2.77 Å (97° apart) and 2 Rb at 3.34 and 3.43 Å"}, "shortest_distances_of_other_pairs_Å": {"Cd–Cd": 3.92}, "lowest_mixture_of_other_formulas": [{"formula": "RbCdBr3", "space_group": "Pnma", "share_of_atoms": 0.769, "formation_energy_eV_per_atom": -1.463, "structure_is_from": "the Materials Project"}, {"formula": "CdBr2", "space_group": "P6_3mc", "share_of_atoms": 0.231, "formation_energy_eV_per_atom": -1.048, "structure_is_from": "the Materials Project"}], "energy_above_that_mixture_meV_per_atom": 44}, "notes_on_the_results": {"notes": ["Through its 6 Br, each Cd shares edges with 4 Cd. That count leaves out Rb.", "The relaxed crystal is itself among the listed phases, one from Alexandria.", "No moments survive from a start with parallel spins.", "The band gap is indirect, from a point near k = (0.17, 0.5, 0.2) to Γ. The least direct gap lies at Γ. Here k is in the reciprocal axes of the conventional cell."], "on_the_method": {"known_error": "On compounds with a large volume per atom in our tests, it missed measured formation enthalpies by 0.06 eV per atom and volumes by 1.7% on average. Its competing phases and elements may have used any of our builds. Put on one zero, their energies agreed within 0.13 meV per atom in nine of ten, but about one magnetic run in fifty ended in another state."}}, "run_times": {"relaxation_and_ground_state": ["The learned potential PET-MAD, first guess at the structure, which DFT may not use (13 atoms): 14 s on 4 vCPUs (Intel Xeon).", "r²SCAN+rVV10 single point, 2 runs (13 atoms): 19 s (24 k-points, spin-polarised) and 40 s (84 k-points) on 4 vCPUs.", "r²SCAN+rVV10 relaxation (13 atoms, 24 k-points, 6 steps): 5 s on 16 vCPUs (AMD EPYC).", "r²SCAN+rVV10 single point with band energies (13 atoms, 24 k-points, bands at 65 k-points): 10 s on 16 vCPUs (Intel Xeon).", "r²SCAN+rVV10 single point with band energies, 2 runs (13 atoms, 24 k-points): 11 s (bands at 15 k-points) and 24 s (bands at 40 k-points) on 4 vCPUs.", "Together these used 11 vCPU-minutes."]}}